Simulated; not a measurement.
{"formula": "Mg4Bi3", "space_group": "I-43d", "property": "electric field gradients and quadrupole couplings", "method": {"name": "r²SCAN+rVV10", "program": "dft", "known_error": "In our tests on 74 crystals, 83 quadrupole couplings of various elements lay typically 10% from the measured ones, and within 25% four times in five, though small ones can be far off."}, "notes": ["Spin–orbit coupling is left out, which can move the gradients at and beside Bi. In our tests it moved some heavy elements' by next to nothing, and Bi's in Bi₂Se₃ by over half."], "caution": "Some of these results are doubtful; see the notes after them.", "values": {"sites": null}, "structure": {"cell": {"a": 8.95}, "sites": [["Mg", "16c", 0.0837, 0.0837, 0.0837], ["Bi", "12a", 0.375, 0, 0.25]], "relaxed_in": "r²SCAN+rVV10", "starting_structure": "a guess, made by putting other elements into another crystal's structure, and relaxing or resizing it with learned potentials"}, "ground_state": {"method": "r²SCAN+rVV10", "program": "dft", "energy_above_hull_meV_per_atom": 79, "magnetic_order": "none"}, "notes_on_the_results": {"notes": ["The gradients are for atoms at rest. Vzz is the tensor's principal value of largest size, in 10²¹ V/m², and η its asymmetry. C_Q is the size of eQVzz/h, for ²⁰⁹Bi, which has spin 9/2 and Q = −422 mb (arXiv:2503.19488). None is given as a value, since a gradient at Bi didn't settle.", "The gradient at Bi didn't settle, since its Vzz of about +0.60 changes by 0.16 on a coarser mesh of k-points.", "Vzz at other sites: Mg +0.14.", "At another element's site that isn't called unsure, a coarser mesh of k-points may change the gradient by up to a quarter, or by 0.04 × 10²¹ V/m² where it is small.", "The remaining notes are on the crystal's structure and ground state.", "Spin–orbit coupling takes the ground state's density of states at the Fermi level from 0.63 to 0.43 per eV per atom. So large a change may come from a sharp peak, and is then unreliable."]}, "run_times": {"this_property": ["r²SCAN+rVV10 single point with electric field gradients (14 atoms, 8×8×8 k-mesh, 800 eV cutoff): 27 s on 16 vCPUs (AMD EPYC).", "r²SCAN+rVV10 single point with electric field gradients (14 atoms, 7×7×7 k-mesh, 800 eV cutoff): 73 s on 4 vCPUs (AMD EPYC).", "Together these used 12 vCPU-minutes."]}}